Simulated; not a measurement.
{"material": "amorphous Si₇₈B₁₄Ca₈ oxynitride with 78% N", "family": "silicate glasses and oxynitrides", "design": {"base": "Si", "second": "B", "second_percent": 14, "third": "Ca", "third_percent": 8, "fourth": null, "fourth_percent": 0, "nitrogen": 78}, "nominal_atomic_percent": {"B": 6.01, "Ca": 3.43, "N": 44.54, "O": 12.56, "Si": 33.46}, "method": "One cell of this glass, which learned potentials quenched from the melt and DFT then relaxed. One cell's values scatter about the glass's. Springs kept the hot anions from pairing. So fast a quench leaves more disorder than a real glass has, and the composition may really crystallise or unmix. VASP then calculated the cells in r²SCAN+rVV10 at one k-point, without spin. A learned potential proposes how the ions follow a strain or a field, and directions in which it slides are pinned. That can leave one cell's modulus a fifth too high. The moduli are Voigt's averages, an upper bound. Neighbours are counted within 1.32 times the cation's usual distance to its three nearest anions, and their means are over the cations. The mean bond length averages each kind of bond's median. The formation energy is from the elements' crystals and molecules, with no correction. The electrons' responses are plain r²SCAN's. The spectrum is of independent electrons on a finer mesh, with the empty bands raised by HSE06's shift. Tauc's line is fitted where α is 30,000 to 200,000 per cm, and no gap is given where it ends well below the cells' lowest transitions. The index is at 633 nm, from ε∞ in a finite field, with that spectrum's dispersion.", "check_against_measurements": {"summary": "Against measurements on dense films and bulk glasses of oxides and oxynitrides, this method's mean error, and its root-mean-square error in a change, were: density 1% low and 5% (45 cases); Young's modulus 18% low and 21% (29 cases); index 1% high and 3% (34 cases); dielectric constant κ 3% low and 37% (76 cases); Tauc gap 13% low and 23% (31 cases, and 1 with no value). Over amorphous materials of all sorts, they were 1% high and 2% for 50 bond lengths, and 1% high and 13% for 53 coordination numbers. No formation energy or thermal conductivity was compared.", "properties": {"density": {"bar": "met", "least_change_taken_as_resolved": "12%"}, "Young's modulus": {"bar": "missed, with an error in a change of 21% (23% among films), against a bar of 11% and 64% for predicting no change", "least_change_taken_as_resolved": "26%"}, "refractive index": {"bar": "missed, with an error in a change of 4.1% among films, against a bar of 3.5% and 19% for predicting no change", "least_change_taken_as_resolved": "7%"}, "dielectric constant κ": {"bar": "missed, with an error in a change of 37% (45% among films), against a bar of 15% and 90% for predicting no change", "least_change_taken_as_resolved": "45%"}, "Tauc gap": {"bar": "missed, with an error in a change of 23%, against a bar of 9% and 39% for predicting no change", "least_change_taken_as_resolved": "26%"}, "mean bond length": {"bar": "missed, with an error in a change of 2.7% among films, against a bar of 2% and 22% for predicting no change", "least_change_taken_as_resolved": "4%"}, "mean coordination number": {"bar": "missed, with an error in a change of 13% (15% among films), against a bar of 10% and 69% for predicting no change", "least_change_taken_as_resolved": "17%"}}}, "atoms_in_the_cell": {"B": 6, "Ca": 3, "N": 44, "O": 12, "Si": 33}, "density_g_per_cm3": 2.785, "youngs_modulus_gpa": 171.549, "mean_coordination": 4.0, "mean_bond_length_angstrom": 1.77, "formation_energy_ev_per_atom": -1.43, "bulk_modulus_gpa": 113.18, "shear_modulus_gpa": 68.764, "failures": [], "structure_from_the_learned_potential": {"cubic_cell_side_angstrom": 10.473, "positions_angstrom": {"B": [[6.593, 0.112, 4.912], [4.713, 3.221, 2.76], [2.675, 7.053, 10.009], [7.229, 8.842, 1.37], [5.909, 3.791, 5.058], [7.242, 7.36, 3.195]], "Ca": [[5.925, 1.767, 7.25], [4.012, 3.716, 0.264], [2.356, 8.117, 2.345]], "N": [[5.962, 6.817, 2.797], [0.089, 4.576, 10.119], [0.909, 2.211, 0.998], [1.009, 10.008, 5.058], [7.857, 1.83, 2.905], [3.197, 0.965, 4.715], [2.316, 7.941, 8.845], [7.262, 0.87, 8.873], [9.511, 8.111, 6.113], [2.201, 10.451, 2.253], [4.799, 4.697, 2.471], [2.462, 0.312, 7.79], [5.589, 10.186, 5.964], [8.324, 6.671, 3.939], [6.053, 4.894, 0.138], [5.706, 2.388, 1.757], [8.287, 5.888, 9.271], [2.162, 3.505, 5.554], [6.808, 7.707, 6.103], [2.772, 5.538, 7.633], [1.939, 6.556, 0.6], [5.736, 5.681, 7.998], [7.385, 3.537, 8.312], [4.414, 7.58, 6.82], [6.817, 10.108, 0.881], [0.035, 6.766, 8.197], [3.143, 2.939, 2.743], [7.15, 3.215, 5.599], [4.989, 2.963, 4.342], [5.867, 0.072, 3.652], [7.898, 8.492, 2.586], [5.59, 5.205, 5.188], [0.362, 9.564, 7.78], [8.608, 8.647, 9.19], [4.002, 2.885, 7.801], [3.198, 1.512, 10.238], [1.731, 7.543, 6.022], [0.276, 1.677, 6.491], [9.817, 4.151, 7.372], [0.346, 7.861, 3.504], [9.612, 6.807, 1.149], [0.928, 2.031, 3.683], [9.827, 2.012, 9.14], [8.389, 2.823, 0.432]], "O": [[4.0, 6.611, 9.785], [7.087, 7.772, 0.459], [3.681, 8.88, 4.493], [7.482, 4.569, 2.357], [7.794, 0.683, 5.24], [7.904, 5.625, 6.422], [3.495, 6.502, 4.238], [6.009, 9.085, 8.505], [9.45, 3.147, 4.871], [0.806, 4.59, 2.198], [1.371, 10.017, 10.323], [1.652, 3.06, 8.263]], "Si": [[4.438, 10.32, 4.631], [1.073, 0.178, 6.661], [4.89, 5.817, 3.734], [8.306, 7.136, 5.533], [6.831, 4.985, 9.173], [0.469, 8.366, 5.092], [4.212, 6.409, 8.177], [2.751, 3.862, 7.179], [7.387, 3.058, 1.773], [7.181, 9.814, 9.498], [6.472, 0.852, 2.214], [0.099, 2.671, 7.834], [3.307, 2.655, 4.448], [10.125, 2.925, 0.105], [8.128, 2.176, 4.526], [5.75, 8.765, 6.931], [1.468, 3.064, 2.371], [9.383, 7.504, 2.753], [9.697, 8.332, 7.867], [8.095, 2.211, 9.311], [8.171, 4.008, 6.802], [6.176, 5.391, 1.71], [8.504, 7.253, 10.28], [1.717, 9.549, 8.826], [6.199, 6.147, 6.45], [0.573, 2.716, 5.162], [1.638, 6.891, 7.615], [9.81, 5.309, 8.737], [3.007, 1.73, 8.614], [0.537, 5.683, 0.92], [1.988, 0.791, 0.762], [3.322, 7.601, 5.458], [1.759, 0.496, 3.774]]}}, "structure_relaxed_by_dft": {"cubic_cell_side_angstrom": 10.462, "positions_angstrom": {"B": [[6.578, 0.101, 4.895], [4.71, 3.214, 2.747], [2.676, 7.031, 10.021], [7.214, 8.829, 1.361], [5.897, 3.797, 5.033], [7.244, 7.366, 3.183]], "Ca": [[5.945, 1.783, 7.222], [4.004, 3.726, 0.299], [2.377, 8.124, 2.344]], "N": [[5.964, 6.82, 2.787], [0.096, 4.569, 10.115], [0.903, 2.2, 1.01], [1.004, 9.994, 5.065], [7.835, 1.836, 2.9], [3.179, 0.981, 4.718], [2.322, 7.925, 8.854], [7.255, 0.86, 8.846], [9.502, 8.105, 6.107], [2.197, 10.442, 2.268], [4.794, 4.695, 2.457], [2.463, 0.314, 7.792], [5.568, 10.175, 5.953], [8.326, 6.675, 3.93], [6.057, 4.85, 0.126], [5.688, 2.386, 1.745], [8.28, 5.874, 9.261], [2.156, 3.515, 5.556], [6.803, 7.706, 6.088], [2.771, 5.528, 7.643], [1.955, 6.537, 0.638], [5.735, 5.672, 7.987], [7.408, 3.519, 8.279], [4.413, 7.555, 6.802], [6.788, 10.092, 0.867], [0.036, 6.764, 8.195], [3.12, 2.948, 2.732], [7.136, 3.227, 5.578], [4.984, 2.954, 4.322], [5.843, 0.062, 3.635], [7.905, 8.496, 2.568], [5.569, 5.206, 5.166], [0.368, 9.549, 7.789], [8.588, 8.635, 9.183], [4.013, 2.871, 7.784], [3.2, 1.525, 10.24], [1.725, 7.522, 6.017], [0.281, 1.677, 6.488], [9.829, 4.156, 7.367], [0.367, 7.852, 3.493], [9.604, 6.805, 1.145], [0.903, 2.034, 3.691], [9.831, 2.004, 9.132], [8.383, 2.804, 0.427]], "O": [[4.006, 6.592, 9.794], [7.063, 7.741, 0.462], [3.651, 8.884, 4.491], [7.474, 4.569, 2.347], [7.773, 0.69, 5.238], [7.897, 5.626, 6.409], [3.479, 6.505, 4.21], [5.994, 9.052, 8.497], [9.426, 3.163, 4.917], [0.771, 4.585, 2.213], [1.394, 10.001, 10.331], [1.668, 3.051, 8.257]], "Si": [[4.419, 10.325, 4.621], [1.075, 0.175, 6.666], [4.878, 5.823, 3.708], [8.3, 7.126, 5.524], [6.835, 4.961, 9.147], [0.468, 8.353, 5.09], [4.213, 6.396, 8.182], [2.765, 3.859, 7.178], [7.372, 3.061, 1.754], [7.169, 9.796, 9.48], [6.449, 0.848, 2.201], [0.109, 2.67, 7.83], [3.303, 2.671, 4.442], [10.117, 2.915, 0.111], [8.103, 2.183, 4.518], [5.738, 8.753, 6.918], [1.448, 3.063, 2.381], [9.384, 7.502, 2.752], [9.683, 8.326, 7.861], [8.101, 2.197, 9.292], [8.199, 4.009, 6.754], [6.172, 5.394, 1.69], [8.49, 7.236, 10.272], [1.728, 9.539, 8.829], [6.171, 6.151, 6.433], [0.575, 2.725, 5.171], [1.638, 6.887, 7.615], [9.807, 5.304, 8.737], [3.018, 1.731, 8.614], [0.537, 5.679, 0.931], [1.997, 0.797, 0.778], [3.309, 7.588, 5.446], [1.742, 0.498, 3.788]]}}, "run_times": ["melt and quench on the learned potential PET-MAD-S 1.6, 6 runs (98 to 100 atoms): 6,685 to 7,500 s each on 4 vCPUs (AMD EPYC).", "r²SCAN+rVV10 relaxation in VASP, 6 runs (98 to 100 atoms): 194 to 323 s each on 16 vCPUs (AMD EPYC, Intel Xeon).", "r²SCAN response to a field in VASP, 4 runs (98 to 100 atoms): 521 to 625 s each on 16 vCPUs (AMD EPYC, Intel Xeon).", "r²SCAN+rVV10 force constants in VASP, 4 runs (98 to 100 atoms): 381 to 623 s each on 16 vCPUs (AMD EPYC, Intel Xeon).", "r²SCAN+rVV10 elastic constants in VASP, 6 runs (98 to 100 atoms): 494 to 839 s each on 16 vCPUs (AMD EPYC, Intel Xeon).", "HSE06 levels in VASP, 4 runs (98 to 100 atoms): 93 to 380 s each on 16 vCPUs (AMD EPYC).", "r²SCAN optical spectrum in VASP, 4 runs (98 to 100 atoms): 316 to 538 s each on 16 vCPUs (AMD EPYC, Intel Xeon)."]}